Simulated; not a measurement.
{"formula": "AgAu4Sn", "space_group": "C2/m", "property": "relaxed structure and formation energy", "method": {"name": "r²SCAN", "program": "dft", "known_error": "On alloys and other crystals with few anions or none in our tests, it missed measured formation enthalpies by 0.05 eV per atom and volumes by 1.5% on average. Its competing phases and elements may have used any of our builds. Put on one zero, their energies agreed within 0.13 meV per atom in nine of ten, but about one magnetic run in fifty ended in another state."}, "notes": ["A learned potential took the relaxation's first steps, and DFT finished it. No distortion of lower symmetry was looked for, except any that an order of spins or orbitals brings, so the crystal may be unstable against one.", "The values with spin–orbit coupling rest on a further run, with no atom moved. All the others leave it out.", "The hull is built from a list of measured and predicted phases of these elements, in the same method. Most of those were relaxed by a learned potential and then loosely by DFT, which in a few left the potential's cell as it was.", "In our tests the cohesive energies of 22 transition metals missed by 0.4 eV per atom on average, and a compound carries its elements' errors in proportion.", "The states at the Fermi level are averaged over about 0.1 eV.", "A label such as Au1 counts that element's sites, in the structure's order.", "The formation energy is relative to fcc Ag, fcc Au and grey Sn.", "Our list of phases has no other structure of this formula, so none was compared.", "r²SCAN puts grey tin, the reference for Sn, about 0.1 eV per atom too far below white tin, the metal (against the real difference in Mehl et al., arXiv:2010.07168). So a metal's formation energy can be about 0.1 eV too high for each Sn atom, as our fit to measured intermetallics also finds, with a wide scatter. That changes its energy above the hull only where elemental Sn is a competing phase."], "structure": {"cell": {"a": 5.058, "b": 8.977, "c": 5.091, "beta": 107.57}, "sites": [["Ag", "2a", 0, 0, 0], ["Au", "4g", 0, 0.3326, 0], ["Au", "4h", 0, 0.1645, 0.5], ["Sn", "2d", 0, 0.5, 0.5]], "relaxed_in": "r²SCAN", "before_relaxation": {"source": "a calculated one from the Alexandria database", "space_group": "C2/m", "cell": {"a": 5.143, "b": 9.037, "c": 5.121, "beta": 107.25}, "sites": [["Ag", "2a", 0, 0, 0], ["Au", "4g", 0, 0.3314, 0], ["Au", "4h", 0, 0.1644, 0.5], ["Sn", "2d", 0, 0.5, 0.5]]}}, "values": {"formation_energy_eV_per_atom": -0.03, "energy_above_hull_meV_per_atom": 53, "cohesive_energy_eV_per_atom": 3.33, "band_gap_eV": 0.0, "states_at_fermi_level_per_eV_per_atom": 0.25, "unenhanced_sommerfeld_coefficient_mJ_per_K2_per_mol_of_atoms": 0.58, "density_g_per_cm3": 15.28, "volume_Å3_per_atom": 18.37, "magnetic_order": "none", "formation_energy_with_spin_orbit_eV_per_atom": -0.023, "band_gap_with_spin_orbit_eV": 0.0, "states_at_fermi_level_with_spin_orbit_per_eV_per_atom": 0.25, "dimensions_of_bonding": 3, "is_polar": false, "nearest_neighbours_Å": {"Au–Au": 2.93, "Au–Sn": 2.93, "Ag–Au": 2.94}, "neighbours": {"Ag": "10 Au (8 at 2.94 and 2 at 2.99 Å) and 2 Sn at 3.00 Å [cuboctahedron]", "Au1": "7 Au at 2.93 to 3.01 Å, 3 Ag (2 at 2.94 and 1 at 2.99 Å) and 2 Sn at 2.96 Å [cuboctahedron]", "Au2": "3 Sn (2 at 2.93 and 1 at 3.01 Å), 2 Ag at 2.94 Å and 7 Au (1 at 2.95, 4 at 2.96 and 2 at 3.00 Å) [cuboctahedron]", "Sn": "10 Au (4 at 2.93, 4 at 2.96 and 2 at 3.01 Å) and 2 Ag at 3.00 Å [cuboctahedron]"}, "lowest_mixture_of_other_formulas": [{"formula": "AgAu3", "space_group": "Pm-3m", "share_of_atoms": 0.667, "formation_energy_eV_per_atom": -0.06, "structure_is_from": "the Materials Project"}, {"formula": "AuSn", "space_group": "P6_3/mmc", "share_of_atoms": 0.333, "formation_energy_eV_per_atom": -0.13, "structure_is_from": "the Materials Project"}], "energy_above_that_mixture_meV_per_atom": 53}, "notes_on_the_results": {"notes": ["The relaxed crystal is itself among the listed phases, one from Alexandria.", "No lower state came from starting with parallel spins."]}, "run_times": {"relaxation_and_ground_state": ["The learned potential PET-MAD, first guess at the structure, which DFT may not use (6 atoms): 12 s on 4 vCPUs (Intel Xeon).", "r²SCAN single point, 5 runs (6 atoms): from 8 s (288 k-points, spin-polarised, light settings) to 25 s (864 k-points) on 4 vCPUs, summing to 71 s.", "r²SCAN relaxation (6 atoms, 360 k-points, 6 steps): 19 s on 4 vCPUs (AMD EPYC 9R45).", "r²SCAN relaxation (6 atoms, 864 k-points, 7 steps): 21 s on 16 vCPUs (Intel Xeon).", "r²SCAN single point with band energies (6 atoms, 432 k-points, bands at 631 k-points): 96 s on 4 vCPUs (Intel Xeon Platinum 8488C).", "r²SCAN single point with density of states (6 atoms, 192 k-points, 1,536-point k-mesh for the density of states): 18 s on 4 vCPUs (Intel Xeon 6975P-C).", "r²SCAN+SOC single point with density of states (6 atoms, 192 k-points, 1,536-point k-mesh for the density of states): 20 s on 16 vCPUs (AMD EPYC).", "Together these used 25 vCPU-minutes."]}}